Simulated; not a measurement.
{"title": "Rh dissolved in hexagonal MoC", "series": ["Guests in hexagonal MoC, between the sites", "Guests in hexagonal MoC, on the C site", "Guests in hexagonal MoC, on the Mo site", "Rh in conducting carbides, between the sites", "Rh in conducting carbides, on a metal's site", "Rh in conducting carbides, on a non-metal's site"], "method": "Plane-wave PAW DFT in our DFT code, in a neutral periodic cell of the ideal crystal, of fixed size, at 0 K, with no zero-point energy or spin–orbit coupling. The learned potential PET-OMat-S 1.0 proposed starting structures, and gives none of the values. r²SCAN relaxed them with quicker settings: a 2×2×2 k-mesh, a smearing of 0.2 eV, coarser grids, larger cores for a host's late metals, and plane waves that fade out around 390 eV. r²SCAN's energies are single points at those structures, on a 6×6×6 mesh (interpolated from a coarser one) with that cutoff at 450 eV and a search for lower electronic and magnetic states, and are extrapolated from a smearing of 0.1 eV to none. PBEsol, RPBE and optB86b-vdW gave single points on the coarse mesh, with spin only where r²SCAN has moments and with those structures stretched to each one's own lattice, and take r²SCAN's correction for the mesh.", "definitions": "A solution energy is that of putting one guest atom in the crystal, and is positive where that costs energy. The guest comes from face-centred cubic Rh. A removed host atom goes to a reservoir at either of two limits. Each is where the host meets that pure element (body-centred cubic Mo; diamond) or, if that comes first, where the other element's vacancies cost nothing. Each method has its own limits, which are named as in r²SCAN. These are outer bounds, which ignore antisites, the host's other compounds and any that the guest would form. A relaxation volume is by how much the defect would swell the crystal at a fixed shape (which the bulk modulus also assumes), from the cell's pressure. The strain energy is roughly what that swelling would take off the solution energy, and hasn't been taken off. A route's highest saddle includes the making of any vacancy, and so is its activation energy in equilibrium, along its easiest direction. Routes and sites that aren't listed aren't compared, and may be lower.", "known_errors": "These solution energies haven't been checked against measurements. Interstitials' barriers in compounds haven't been checked against measurements. In compounds, activation energies were on average 51% off the measured ones, and 9 of 10 were too high. That misses our mark for the values. In tests, a final mesh 1.6 times as dense moved 9 solution energies by 0.03 eV on average (0.9% of their size, and 0.06 eV at most). Cells of twice the size moved 15 solution energies by 0.05 eV on average (1.4% of their size, and 0.19 eV at most). VASP in our DFT code's place moved 9 solution energies by 0.01 eV on average (0.3% of their size, and 0.03 eV at most).", "doubts": ["Some of these results are doubtful; see the notes after them."], "host": {"name": "hexagonal MoC", "structure": "WC type", "space_group": "P-6m2 (187)", "r²SCAN lattice constants, Å": [2.912, 2.912, 2.817], "r²SCAN bulk modulus, GPa": 365, "supercell": "128 sites, at least 11.27 Å from their images", "formation energy, eV per atom": {"r²SCAN": -0.21, "PBEsol": -0.23, "RPBE": -0.18, "optB86b-vdW": -0.23}, "r²SCAN mean Bader charges, e": {"Mo": 1.34, "C": -1.34}, "r²SCAN chemical potentials, in eV from the pure elements'": {"Mo-rich": {"Mo": 0.0, "C": -0.43}, "C-rich": {"Mo": -0.43, "C": 0.0}}}, "sites": {"on the Mo site": {"solution energy, eV": {"against pure Mo": {"r²SCAN": 1.81, "PBEsol": 1.73, "RPBE": 1.74, "optB86b-vdW": 1.78}, "Mo-rich": {"r²SCAN": 1.81, "PBEsol": 1.73, "RPBE": 1.74, "optB86b-vdW": 1.78}, "C-rich": {"r²SCAN": 1.39, "PBEsol": 1.28, "RPBE": 1.37, "optB86b-vdW": 1.33}}, "agreement": "r²SCAN, PBEsol, RPBE and optB86b-vdW put its value against pure Mo from 1.73 to 1.81 eV, a spread of 4% of r²SCAN's value.", "in r²SCAN": {"guest's nearest atoms' distances, Å": {"C": [2.22, 2.22, 2.22, 2.22, 2.22, 2.22], "Mo": [2.81, 2.81]}, "guest's Bader charge, e": 0.33, "guest's Bader volume, Å³": 12.9, "guest's moment, μB": 0.0, "relaxation volume, Å³": -0.9, "those distances in the perfect crystal, Å": {"C": [2.19, 2.19, 2.19, 2.19, 2.19, 2.19], "Mo": [2.82, 2.82]}, "guest's distance from the site, Å": 0.0, "largest move of a host atom, Å": 0.04, "strain energy of the fixed cell, eV": 0.0, "atoms around the guest (x y z from it, Å)": "C -1.49 -0.86 1.41; C 1.49 -0.86 1.41; C -1.49 -0.86 -1.41; C 1.49 -0.86 -1.41; C 0.00 1.72 1.41; C 0.00 1.72 -1.41; Mo 0.00 0.00 2.81; Mo 0.00 0.00 -2.81; Mo 1.46 -2.51 0.00; Mo -1.46 -2.51 0.00; Mo 2.91 0.00 0.00; Mo -2.91 0.00 0.00; Mo 1.45 2.52 0.00; Mo -1.45 2.52 0.00"}}, "on the C site": {"solution energy, eV": {"against pure C": {"r²SCAN": 6.38, "PBEsol": 6.54, "RPBE": 6.19, "optB86b-vdW": 6.38}, "Mo-rich": {"r²SCAN": 5.95, "PBEsol": 6.09, "RPBE": 5.82, "optB86b-vdW": 5.93}, "C-rich": {"r²SCAN": 6.38, "PBEsol": 6.54, "RPBE": 6.19, "optB86b-vdW": 6.38}}, "agreement": "r²SCAN, PBEsol, RPBE and optB86b-vdW put its value against pure C from 6.19 to 6.54 eV, a spread of 5% of r²SCAN's value.", "in r²SCAN": {"guest's nearest atoms' distances, Å": {"Mo": [2.29, 2.29, 2.29, 2.52, 2.52, 2.52], "C": [2.4, 2.97, 2.97, 2.98, 2.98, 2.98, 2.98]}, "guest's Bader charge, e": -0.56, "guest's Bader volume, Å³": 14.0, "guest's moment, μB": 0.0, "relaxation volume, Å³": 13.9, "those distances in the perfect crystal, Å": {"Mo": [2.19, 2.19, 2.19, 2.19, 2.19, 2.19], "C": [2.82, 2.82]}, "guest's distance from the site, Å": 0.35, "largest move of a host atom, Å": 0.32, "strain energy of the fixed cell, eV": 0.17, "atoms around the guest (x y z from it, Å)": "Mo 1.72 0.99 -1.15; Mo -1.72 0.99 -1.15; Mo 0.00 -1.98 -1.15; C 0.00 0.00 -2.40; Mo 1.51 0.88 1.81; Mo 0.00 -1.75 1.81; Mo -1.52 0.88 1.81; C 1.46 -2.56 0.36; C -1.46 -2.56 0.36; C 2.96 0.02 0.36; C -2.96 0.02 0.36; C 1.49 2.56 0.36; C -1.49 2.56 0.36; C 0.00 0.00 3.16"}}, "added, as an interstitial": {"solution energy, eV": {"r²SCAN": 8.95, "PBEsol": 8.88, "RPBE": 8.67, "optB86b-vdW": 8.86}, "agreement": "r²SCAN, PBEsol, RPBE and optB86b-vdW put it from 8.67 to 8.95 eV, a spread of 3% of r²SCAN's value.", "in r²SCAN": {"form": "The guest is on a site of C, 0.4 Å from its centre. An atom of C (2.0 Å from the guest) lies off the sites, 1.58 Å from an atom of C.", "guest's nearest atoms' distances, Å": {"C": [2.03, 2.43], "Mo": [2.27, 2.32, 2.4, 2.45, 2.52, 2.61]}, "guest's Bader charge, e": -0.39, "guest's Bader volume, Å³": 13.0, "guest's moment, μB": 0.0, "relaxation volume, Å³": 18.3, "atoms around the guest (x y z from it, Å)": "C 1.80 -0.90 -0.32; Mo -1.55 1.14 1.21; Mo 0.24 -1.96 1.21; Mo 1.82 1.02 1.17; C 0.20 0.07 2.42; Mo -1.34 0.96 -1.80; Mo 0.21 -1.72 -1.82; Mo 1.68 0.92 -1.78; C -2.74 0.09 -0.36; C -1.23 -2.52 -0.36; C -1.29 2.64 -0.35; C 1.77 -2.47 -0.35; C 1.68 2.58 -0.34; C 3.12 -0.03 -0.34; C 0.19 0.06 -3.15; Mo -2.67 -1.62 1.06", "strain energy of the fixed cell, eV": 0.29}}}, "compared": {"Mo-rich": {"lowest of these sites": {"r²SCAN": "Mo site", "PBEsol": "Mo site", "RPBE": "Mo site", "optB86b-vdW": "Mo site"}, "each route's highest saddle over the guest on its lowest site, eV": {"as an interstitial": {"r²SCAN": 8.18, "PBEsol": 8.2, "RPBE": 7.92, "optB86b-vdW": 8.07}, "by Mo vacancies": {"r²SCAN": 8.79, "PBEsol": 9.33, "RPBE": 8.28, "optB86b-vdW": 8.99}, "by C vacancies": {"r²SCAN": 7.72, "PBEsol": 7.82, "RPBE": 7.28, "optB86b-vdW": 7.6}}, "lowest of these routes": {"r²SCAN": "by C vacancies", "PBEsol": "by C vacancies", "RPBE": "by C vacancies", "optB86b-vdW": "by C vacancies"}}, "C-rich": {"lowest of these sites": {"r²SCAN": "Mo site", "PBEsol": "Mo site", "RPBE": "Mo site", "optB86b-vdW": "Mo site"}, "each route's highest saddle over the guest on its lowest site, eV": {"as an interstitial": {"r²SCAN": 8.61, "PBEsol": 8.65, "RPBE": 8.28, "optB86b-vdW": 8.52}, "by Mo vacancies": {"r²SCAN": 8.36, "PBEsol": 8.88, "RPBE": 7.91, "optB86b-vdW": 8.54}, "by C vacancies": {"r²SCAN": 9.01, "PBEsol": 9.17, "RPBE": 8.38, "optB86b-vdW": 8.95}}, "lowest of these routes": {"r²SCAN": "by Mo vacancies", "PBEsol": "as an interstitial", "RPBE": "by Mo vacancies", "optB86b-vdW": "as an interstitial"}}}, "notes_on_the_results": {"doubts": ["The route by C vacancies has doubts, which its own record lists."]}, "run_times": ["r²SCAN relaxation of the perfect supercell, in our DFT code (128 atoms): 54 s on 16 vCPUs (AMD EPYC).", "r²SCAN single points at the full cutoff, on the fine mesh with a search for lower electronic states, and on the coarse mesh, in our DFT code (128 atoms): 450 s on 16 vCPUs (AMD EPYC).", "single points in PBEsol, RPBE, optB86b-vdW, in our DFT code (128 atoms): 96 s on 8 vCPUs (AMD EPYC).", "relaxations of a reference crystal or molecule in each functional, in our DFT code, 8 runs (1 to 8 atoms): 5 to 15 s each on 8 vCPUs (AMD EPYC).", "a search for single sites' forms with the learned potential PET-OMat-S 1.0, which only proposes structures, 2 runs (128 atoms): 48 to 60 s each on 4 vCPUs (Intel Xeon).", "r²SCAN relaxations of one site, in our DFT code, 2 runs (128 atoms): 229 to 234 s each on 8 vCPUs (AMD EPYC 9755).", "r²SCAN single points at the full cutoff, on the fine mesh with a search for lower electronic states, and on the coarse mesh, in our DFT code, 7 runs (128 to 129 atoms): 29 to 46 s each on one H100.", "single points in PBEsol, RPBE, optB86b-vdW, in our DFT code, 3 runs (128 to 129 atoms): 10 to 26 s each on one H100.", "a search for forms and paths with the learned potential PET-OMat-S 1.0, which only proposes structures (129 atoms): 3,923 s on 8 vCPUs (AMD EPYC).", "a stretch of the search for the lowest path, which is many r²SCAN relaxations and elastic bands, in our DFT code (129 atoms): 1,065 s on one H100."]}